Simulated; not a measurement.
{"formula": "Li2PtO3", "space_group": "C2/m", "property": "infrared spectrum", "method": {"name": "r²SCAN, from the harmonic vibrations at Γ and the Born charges", "program": "dft", "known_error": "In our tests of r²SCAN on 200 measured infrared and Raman lines of 41 crystals, half of the frequencies were within 1.6% and nine in ten within 7%, soft ones worst, but no intensity was compared with a measurement."}, "notes": ["By symmetry, the optical modes are 7Ag + 8Bg, seen in Raman spectra alone; and 7Au + 11Bu, seen in infrared spectra alone.", "Only a few kinds of bond are examined in naming a mode's motion, so it may also stretch others.", "The lines are at their harmonic, transverse frequencies. Stability away from Γ wasn't calculated. Intensities are areas, averaged over directions and for a mole of the formula as it's written. A relative one has the largest as 100, and is null where symmetry forbids the line. Brackets give the direction of the field that is absorbed. Only the main shares of the kinetic energy are given.", "The values leave out spin–orbit coupling.", "The remaining notes are on the crystal's structure and ground state.", "In our tests on compounds of Rh, Ir, Pd, Pt or Au with oxygen or a halogen, the gap in r²SCAN was typically 30 to 50% narrower than HSE06's, which may itself be too wide."], "caution": "Some of these results are doubtful; see the notes after them.", "values": {"infrared_active_lines": 18, "strongest_line_cm-1": 517, "its_intensity_km_per_mol": 560, "total_intensity_km_per_mol": 3622, "highest_polar_longitudinal_frequency_cm-1": 667, "lines": [{"frequency_cm-1": 153, "symmetry": "Bu (⊥ b)", "relative_intensity": 59, "raman_active": false, "kinetic_energy": "Li 95%", "motion": "stretches Li–O"}, {"frequency_cm-1": 155, "symmetry": "Bg", "relative_intensity": null, "raman_active": true, "kinetic_energy": "Pt 81%"}, {"frequency_cm-1": 185, "symmetry": "Au (∥ b)", "relative_intensity": 59, "raman_active": false, "kinetic_energy": "Li 95%", "motion": "stretches Li–O"}, {"frequency_cm-1": 215, "symmetry": "Bu (⊥ b)", "relative_intensity": 42, "raman_active": false, "kinetic_energy": "Li 87%", "motion": "stretches Li–O"}, {"frequency_cm-1": 238, "symmetry": "Bg", "relative_intensity": null, "raman_active": true, "kinetic_energy": "Pt 84%"}, {"frequency_cm-1": 244, "symmetry": "Ag", "relative_intensity": null, "raman_active": true, "kinetic_energy": "Pt 93%"}, {"frequency_cm-1": 265, "symmetry": "Bu (⊥ b)", "relative_intensity": 0, "raman_active": false, "kinetic_energy": "O 82%, Li 17%", "motion": "stretches Li–O"}, {"frequency_cm-1": 266, "symmetry": "Bg", "relative_intensity": null, "raman_active": true, "kinetic_energy": "Li 84%, Pt 15%", "motion": "stretches Li–O"}, {"frequency_cm-1": 280, "symmetry": "Bg", "relative_intensity": null, "raman_active": true, "kinetic_energy": "O 97%"}, {"frequency_cm-1": 290, "symmetry": "Au (∥ b)", "relative_intensity": 0, "raman_active": false, "kinetic_energy": "Li 98%", "motion": "stretches Li–O"}, {"frequency_cm-1": 299, "symmetry": "Ag", "relative_intensity": null, "raman_active": true, "kinetic_energy": "O 100%"}, {"frequency_cm-1": 307, "symmetry": "Bu (⊥ b)", "relative_intensity": 3, "raman_active": false, "kinetic_energy": "Li 81%, O 18%", "motion": "stretches Li–O"}, {"frequency_cm-1": 319, "symmetry": "Ag", "relative_intensity": null, "raman_active": true, "kinetic_energy": "Li 95%", "motion": "stretches Li–O"}, {"frequency_cm-1": 333, "symmetry": "Bu (⊥ b)", "relative_intensity": 5, "raman_active": false, "kinetic_energy": "O 74%, Li 23%"}, {"frequency_cm-1": 339, "symmetry": "Au (∥ b)", "relative_intensity": 0, "raman_active": false, "kinetic_energy": "O 95%"}, {"frequency_cm-1": 351, "symmetry": "Bg", "relative_intensity": null, "raman_active": true, "kinetic_energy": "Li 92%", "motion": "stretches Li–O"}, {"frequency_cm-1": 370, "symmetry": "Bu (⊥ b)", "relative_intensity": 34, "raman_active": false, "kinetic_energy": "Li 86%", "motion": "stretches Li–O"}, {"frequency_cm-1": 383, "symmetry": "Ag", "relative_intensity": null, "raman_active": true, "kinetic_energy": "O 100%"}, {"frequency_cm-1": 385, "symmetry": "Au (∥ b)", "relative_intensity": 43, "raman_active": false, "kinetic_energy": "Li 97%", "motion": "stretches Li–O"}, {"frequency_cm-1": 394, "symmetry": "Bu (⊥ b)", "relative_intensity": 49, "raman_active": false, "kinetic_energy": "Li 96%", "motion": "stretches Li–O"}, {"frequency_cm-1": 400, "symmetry": "Bu (⊥ b)", "relative_intensity": 73, "raman_active": false, "kinetic_energy": "Li 85%", "motion": "stretches Li–O"}, {"frequency_cm-1": 479, "symmetry": "Bg", "relative_intensity": null, "raman_active": true, "kinetic_energy": "O 90%", "motion": "stretches Pt–O"}, {"frequency_cm-1": 517, "symmetry": "Bu (⊥ b)", "relative_intensity": 100, "raman_active": false, "kinetic_energy": "O 81%", "motion": "stretches Pt–O"}, {"frequency_cm-1": 518, "symmetry": "Au (∥ b)", "relative_intensity": 98, "raman_active": false, "kinetic_energy": "O 84%", "motion": "stretches Pt–O"}, {"frequency_cm-1": 528, "symmetry": "Ag", "relative_intensity": null, "raman_active": true, "kinetic_energy": "O 92%", "motion": "stretches Pt–O"}, {"frequency_cm-1": 536, "symmetry": "Bg", "relative_intensity": null, "raman_active": true, "kinetic_energy": "O 91%", "motion": "stretches Pt–O"}, {"frequency_cm-1": 561, "symmetry": "Bu (⊥ b)", "relative_intensity": 28, "raman_active": false, "kinetic_energy": "O 73%", "motion": "stretches Pt–O"}, {"frequency_cm-1": 564, "symmetry": "Bg", "relative_intensity": null, "raman_active": true, "kinetic_energy": "O 99%", "motion": "stretches Pt–O"}, {"frequency_cm-1": 572, "symmetry": "Bu (⊥ b)", "relative_intensity": 21, "raman_active": false, "kinetic_energy": "O 94%", "motion": "stretches Pt–O"}, {"frequency_cm-1": 574, "symmetry": "Ag", "relative_intensity": null, "raman_active": true, "kinetic_energy": "O 97%", "motion": "stretches Pt–O"}, {"frequency_cm-1": 574, "symmetry": "Au (∥ b)", "relative_intensity": 28, "raman_active": false, "kinetic_energy": "O 97%", "motion": "stretches Pt–O"}, {"frequency_cm-1": 581, "symmetry": "Au (∥ b)", "relative_intensity": 0, "raman_active": false, "kinetic_energy": "O 100%", "motion": "stretches Pt–O"}, {"frequency_cm-1": 606, "symmetry": "Ag", "relative_intensity": null, "raman_active": true, "kinetic_energy": "O 100%", "motion": "stretches Pt–O"}]}, "structure": {"cell": {"a": 5.195, "b": 8.986, "c": 5.071, "beta": 110}, "sites": [["Li", "2a", 0, 0, 0], ["Li", "2d", 0, 0.5, 0.5], ["Li", "4g", 0, 0.3372, 0], ["Pt", "4h", 0, 0.1667, 0.5], ["O", "4i", 0.2319, 0, 0.7357], ["O", "8j", 0.249, 0.1735, 0.2668]], "relaxed_in": "r²SCAN", "starting_structure": "a calculated one from the Open Quantum Materials Database"}, "ground_state": {"method": "r²SCAN", "program": "dft", "energy_above_hull_meV_per_atom": 0, "magnetic_order": "none"}, "notes_on_the_results": {"notes": ["The second strongest line, at 518 cm⁻¹, is 98% as strong as the strongest, so a small error could make them change places.", "The Born charges, as means over directions and each element's atoms, are 1.28 for Li, 2.68 for Pt and −1.75 for O. A line's dipole needn't follow from the mean Born charges, since their principal values run from 0.48 to 1.67 for Li, from 1.43 to 3.33 for Pt and from −2.58 to −0.70 for O."]}, "run_times": {"this_property": ["r²SCAN DFPT Γ-point phonons, permittivity and Born charges with their ground state (12 atoms, 135 k-points, further k-points of its own for the field's response): 32 s on 16 vCPUs (Intel Xeon)."]}}